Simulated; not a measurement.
{"material": "amorphous Hf₃₂Te₆₈ oxide", "nominal_atomic_percent": {"Hf": 10.67, "O": 66.67, "Te": 22.67}, "how_its_cells_were_made": "The learned potential PET-MAD-S 1.6 cooled 6 melts of about 102 atoms (starting temperature 3900 to 4400 K) at 86 to 97 K/ps, with its pressure corrected to DFT's, to 45% of their starting temperature, and then to 300 K in a few ps. VASP, in r²SCAN+rVV10 without spin, then relaxed each glass's atoms and volume at 0 K. Springs kept the hot anions from pairing. So fast a quench leaves more disorder than a real glass has, and the composition may really crystallise or unmix.", "cell": "Number 1 of 6. One cell's values scatter about the glass's.", "atoms_in_the_cell": {"Hf": 11, "O": 68, "Te": 23}, "structure": {"method": "A learned potential's quench, last relaxed in r²SCAN+rVV10 by our DFT code.", "cubic_cell_side_angstrom": 11.655, "positions_angstrom": {"Hf": [[1.65, 11.25, 4.76], [3.01, 7.89, 4.3], [11.53, 4.7, 0.37], [6.54, 9.33, 3.07], [10.06, 1.59, 5.47], [4.79, 3.85, 7.69], [1.75, 1.63, 7.37], [10.49, 2.46, 9.07], [8.06, 0.12, 11.04], [7.44, 1.66, 7.72], [9.15, 6.66, 1.73]], "O": [[9.83, 1.99, 3.48], [4.32, 3.93, 9.75], [9.9, 1.24, 10.61], [3.53, 3.53, 2.82], [2.11, 5.5, 8.73], [11.14, 6.17, 8.03], [0.5, 2.16, 10.39], [3.0, 3.14, 7.11], [7.09, 2.02, 11.52], [2.94, 0.24, 6.49], [1.95, 0.92, 0.33], [3.64, 10.88, 1.84], [5.22, 5.73, 7.81], [5.61, 11.05, 3.36], [2.61, 1.12, 9.11], [7.78, 0.29, 9.12], [10.23, 7.91, 0.6], [7.37, 9.45, 4.96], [2.7, 8.34, 2.31], [3.03, 9.79, 4.83], [0.1, 9.17, 10.23], [10.26, 8.24, 3.11], [11.15, 2.72, 1.1], [0.02, 0.63, 8.22], [9.84, 11.26, 6.17], [9.27, 5.04, 0.35], [6.82, 4.62, 10.77], [3.26, 6.56, 11.08], [6.28, 10.92, 11.58], [3.52, 9.64, 11.16], [1.0, 7.7, 4.68], [4.53, 1.45, 10.94], [10.17, 3.65, 5.56], [11.02, 5.72, 1.99], [0.48, 6.31, 10.95], [3.54, 7.24, 6.2], [1.85, 4.31, 0.86], [7.12, 1.86, 2.88], [10.58, 4.22, 10.16], [2.93, 0.84, 3.83], [9.01, 0.58, 1.31], [0.67, 10.18, 6.38], [4.55, 9.73, 7.45], [5.73, 5.4, 2.55], [6.4, 7.76, 6.89], [9.13, 8.41, 6.96], [7.74, 7.17, 0.25], [7.61, 7.31, 3.08], [8.56, 3.29, 9.16], [5.76, 0.52, 7.27], [10.4, 6.25, 5.04], [6.42, 3.19, 6.64], [6.07, 2.58, 8.92], [0.41, 3.29, 7.9], [5.92, 8.57, 10.22], [9.49, 1.89, 7.41], [0.52, 1.24, 5.58], [8.91, 4.9, 3.25], [4.57, 4.51, 5.38], [2.77, 5.83, 3.75], [5.63, 8.61, 1.39], [4.77, 3.64, 0.68], [5.17, 7.79, 3.99], [7.88, 1.49, 5.5], [9.16, 10.11, 10.88], [8.2, 9.79, 2.15], [1.03, 10.53, 2.98], [5.13, 1.78, 4.57]], "Te": [[2.13, 9.88, 1.42], [4.63, 7.54, 7.68], [4.69, 11.11, 6.17], [7.57, 9.32, 6.81], [8.7, 2.34, 1.97], [10.02, 10.28, 2.51], [5.88, 7.33, 0.08], [10.95, 10.64, 7.56], [2.97, 4.13, 4.54], [2.67, 2.15, 10.68], [1.88, 7.07, 9.99], [8.68, 4.95, 10.12], [6.34, 6.24, 4.05], [6.7, 2.79, 4.69], [10.87, 8.1, 4.94], [5.7, 3.03, 10.74], [10.06, 8.51, 10.48], [4.48, 0.79, 2.74], [10.63, 4.62, 3.98], [5.0, 10.36, 10.33], [11.5, 1.09, 0.19], [3.55, 4.95, 1.43], [0.8, 5.14, 7.36]]}}, "density": {"method": "The volume that VASP's r²SCAN+rVV10 gave after the learned potential's quench.", "known_error": "It was 4% from the measured density (root mean square) in 45 oxide glasses and dense films.", "g_per_cm3": 6.28}, "thermal_conductivity": {"method": "Calculated by the harmonic theory of Allen and Feldman, in r²SCAN+rVV10 without spin, by our plane-wave PAW DFT code. That relaxed the cell's atoms again at its volume, to 0.003 eV/Å, and found its force constants by perturbation theory, at 500 eV and Γ. They were interpolated to 4×4×4 wavevectors, with the long-ranged forces of the Born charges. A mode's diffusivity sums its couplings to the others by the heat flux, and we gave that sum's delta function a Gaussian's standard deviation of 0.91 meV, which is four spacings of the lower half of the modes. The modes have Bose–Einstein statistics, and the structure is frozen at every temperature. Anharmonicity, the long free paths of sound waves, any electrons' heat and a film's interfaces are left out.", "known_error": "It usually reads low, and it failed its check on films. For about 55 bulk oxide glasses at room temperature, it gave a median 0.8 of the measured value, and 0.65 to 1.1 for eight in ten. About a quarter of those were measured as diffusivities, which we multiplied by our own heat capacities. For 19 oxide and nitride films the median was 0.8 too, but that range was 0.5 to 1.6, and it predicted the changes between one laboratory's films no better than assuming none. In–Zn and In–Ga–Zn oxides read 0.45 to 0.75, and no oxide of Hf or Zr could be checked. Other temperatures are nearly unchecked, and the cold values can be much lower still, as Si₃N₄'s was at 100 K.", "cautions": ["Some of these results are doubtful; see the notes after them."], "at_300_k_w_per_m_k": 0.475, "along_x_y_and_z_at_300_k_w_per_m_k": [0.556, 0.421, 0.448], "by_temperature_w_per_m_k": {"100 K": 0.274, "150 K": 0.35, "200 K": 0.405, "250 K": 0.445, "300 K": 0.475, "400 K": 0.515, "500 K": 0.538, "600 K": 0.552}, "notes_on_the_results": {"cautions": ["In this cell, some interpolated modes away from Γ are imaginary, and are left out."]}}, "dielectric_response": {"method": "Perturbation theory in r²SCAN+rVV10 by our DFT code, on a shifted 2×2×2 mesh, with the ions' part from the harmonic modes at Γ. One soft mode can dominate that part in a cell.", "known_error": "These weren't themselves checked against measurements. In 356 oxide cells both constants were a median 2% above those of a method in VASP, whose static constant erred by about 25% against measured oxides. That one was 1.6 to 1.8 times too high for five of nine films with much La or Zr, and only 0.4 to 0.6 of the four highest measured constants, those of Nb₂O₅, SrTa₂O₆, LaLuO₃ and a bismuth borate.", "electronic_dielectric_constant": 4.28, "static_dielectric_constant": 16.0, "mean_born_charges_e": {"Hf": 5.36, "O": -2.22, "Te": 3.99}}, "run_times": ["r²SCAN+rVV10 relaxation, perturbation theory with a field and Allen–Feldman sums in our DFT code (102 atoms): 912 s on 16 vCPUs (AMD EPYC)."]}